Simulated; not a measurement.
{"formula": "CoPd6Zn", "space_group": "P4/mmm", "property": "Bader charges", "method": {"name": "r²SCAN, with Bader's analysis of the density", "program": "our DFT code", "known_error": "In our tests on over 100 crystals, our DFT code's and VASP's mean charges of an element differed by 0.01 e in the median, and by about 0.3 e at most, in perchlorates, where our DFT code's match a calculation with all the electrons."}, "notes": ["A Bader charge is not an oxidation state: in a salt it's usually smaller, and in an alloy it also counts how the atoms share the space.", "Our own script averages the atoms' charges, and gives any maximum of the density on a bond between two like atoms of a non-metal or metalloid to those atoms.", "Electrons between the atoms, as in an electride, count as an atom's unless the density has a maximum there.", "The remaining notes are on the crystal's structure and ground state.", "r²SCAN puts the magnetic metals Cr, Fe and Co too low in energy beside many of their compounds, so one that has been made can seem unstable, most of all where that element is among its competing phases.", "r²SCAN can give a metal moments that are too large, or that the real one lacks, and can choose the wrong order."], "structure": {"cell": {"a": 3.835, "c": 7.811}, "sites": [["Co", "1a", 0, 0, 0], ["Pd", "1c", 0.5, 0.5, 0], ["Pd", "1d", 0.5, 0.5, 0.5], ["Pd", "4i", 0, 0.5, 0.2471], ["Zn", "1b", 0, 0, 0.5]], "relaxed_in": "r²SCAN", "starting_structure": "a calculated one from the Alexandria database"}, "values": {"mean_charges_e": {"Co": 0.6, "Pd": -0.19, "Zn": 0.56}, "mean_basin_volumes_Å3": {"Co": 11.0, "Pd": 15.4, "Zn": 11.2}}, "ground_state": {"method": "r²SCAN", "program": "our DFT code", "energy_above_hull_meV_per_atom": 35, "magnetic_order": "ferromagnetic"}, "run_times": {"this_property": ["Our DFT code, r²SCAN single point with Bader charges (8 atoms, 810 k-points, spin-polarised): 90 s on 4 vCPUs (AMD EPYC)."]}}